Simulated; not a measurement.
{"formula": "Mg5PdAu6", "space_group": "Immm", "property": "Mössbauer parameters", "of": {"nucleus": "197Au"}, "method": {"name": "r²SCAN", "program": "dft", "known_error": "Those of linear gold(I) were 11 to 38% too small, and those of square-planar gold(III) up to 1.9 mm/s off, most of all where the measured one is near zero."}, "notes": ["Spin–orbit coupling is left out, which can move the gradients at and beside Au. In our tests it moved some heavy elements' by next to nothing, and Bi's in Bi₂Se₃ by over half.", "The line was fitted to shifts from −1.47 to +2.45 mm/s, so one outside that range may be further off."], "values": {"sites": {"Au1": {"isomer_shift_mm_per_s": null, "quadrupole_splitting_mm_per_s": 1.05, "Vzz_1e21_V_per_m2": 9.23, "asymmetry": 0.68, "Vzz_axis": "along c"}, "Au2": {"isomer_shift_mm_per_s": null, "quadrupole_splitting_mm_per_s": -1.15, "Vzz_1e21_V_per_m2": -10.5, "asymmetry": 0.48, "Vzz_axis": "along its bonds to Mg and Pd"}}}, "structure": {"cell": {"a": 4.463, "b": 6.862, "c": 13.421}, "sites": [["Mg", "2a", 0, 0, 0], ["Mg", "4i", 0, 0, 0.345], ["Mg", "4j", 0.5, 0, 0.1715], ["Pd", "2d", 0.5, 0, 0.5], ["Au", "4h", 0, 0.2669, 0.5], ["Au", "8l", 0, 0.2429, 0.1686]], "relaxed_in": "r²SCAN", "starting_structure": "a calculated one from the Alexandria database"}, "ground_state": {"method": "r²SCAN", "program": "dft", "energy_above_hull_meV_per_atom": 26, "magnetic_order": "none"}, "notes_on_the_results": {"notes": ["The parameters are for atoms at rest. Velocities are for the γ ray of 77.3 keV. The splitting has the sign of eQVzz, for the ground level's tabulated quadrupole moment Q of +547 mb (Stone, IAEA, INDC(NDS)-0833, 2021). A site's number counts its element's sites in the structure's order.", "At Au1 the isomer shift comes out as +3.45 mm/s.", "At Au2 the isomer shift comes out as +3.74 mm/s.", "By Löwdin's projections in the DFT code, Au1's d orbitals hold 9.82 electrons, and dxy + dx²−y² − (dxz + dyz)/2 − dz² is 0.00, with z along the axis of Vzz; Au2's d orbitals hold 9.83 electrons, and dxy + dx²−y² − (dxz + dyz)/2 − dz² is 0.00, with z along the axis of Vzz. These counts move charge from anions to cations, so they compare only between sites with like neighbours, and to about 0.03 electron. A positive imbalance makes Vzz more positive, but uneven p orbitals, which aren't counted, often outweigh it.", "The isomer shift is against a source in Pt, from the density at the nucleus by a straight line that is fitted to the measured shifts of 12 sites. It misses those by nearly a fifth of their range, so the shift isn't given as a value."]}, "run_times": {"this_property": ["r²SCAN single point with electric field gradients (12 atoms, 960 k-points): 1.9 min on 4 vCPUs (Intel Xeon).", "r²SCAN single point with electric field gradients on a coarser k-mesh as a check (12 atoms, 432 k-points): 36 s on 4 vCPUs (Intel Xeon).", "r²SCAN single point (12 atoms, 432 k-points): 42 s on 4 vCPUs (AMD EPYC).", "Together these used 13 vCPU-minutes."]}}